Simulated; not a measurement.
{"formula": "Ba3SrCa2S6", "space_group": "C2/m", "property": "spin–orbit splittings at the band edges", "method": {"name": "r²SCAN with spin–orbit coupling", "program": "dft", "known_error": "In our tests on 11 semiconductors with no atom heavier than tellurium, r²SCAN's split-off energies were typically 5% under the measured ones (in Carrier and Wei, arXiv:cond-mat/0403409), while its gaps are usually too narrow, and its spin splittings have had only one test against measurement (Sakano et al., arXiv:1205.3005)."}, "notes": ["The bands, and so the gap, were made self-consistent with spin–orbit coupling, with no atom moved.", "The crystal has an inversion, which with time reversal keeps every level twofold, so no band's spins are split.", "Coordinates of k are in the reciprocal axes of the conventional cell.", "The remaining notes are on the crystal's structure and ground state.", "The gap in r²SCAN+rVV10 is typically 20 to 30% too narrow, by our tests."], "structure": {"cell": {"a": 7.446, "b": 12.893, "c": 7.492, "beta": 109.36}, "sites": [["Ba", "2a", 0, 0, 0], ["Ba", "4g", 0, 0.3343, 0], ["Sr", "2d", 0, 0.5, 0.5], ["Ca", "4h", 0, 0.167, 0.5], ["S", "4i", 0.2341, 0, 0.726], ["S", "8j", 0.2463, 0.3293, 0.727]], "relaxed_in": "r²SCAN+rVV10", "starting_structure": "a calculated one from the Alexandria database"}, "values": {"r²SCAN_gap_without_the_coupling_eV": 2.52, "r²SCAN_gap_with_the_coupling_eV": 2.5, "valence_top_at": "Γ", "conduction_bottom_at": "zone-boundary point k = (0.5, 0.5, −0.5)", "valence_split_off_energy_eV": 0.12, "valence_spin_splitting_meV": 0, "valence_spin_splitting_coefficient_α_eV_Å": 0, "conduction_spin_splitting_meV": 0, "conduction_spin_splitting_coefficient_α_eV_Å": 0}, "ground_state": {"method": "r²SCAN+rVV10", "program": "dft", "energy_above_hull_meV_per_atom": 43, "magnetic_order": "none"}, "notes_on_the_results": {"notes": ["Without the coupling, the valence edge at Γ has three levels within 58 meV. With it, the second pair of levels there lies 46 meV lower than the first, and the third 147 meV lower. That fits one threefold level which the crystal field has split, with a split-off energy of 116 meV, though the levels' orbitals weren't examined.", "Without the coupling, the conduction edge isn't a threefold level that lies clear of the other bands, so it gets no split-off energy."]}, "run_times": {"this_property": ["r²SCAN single point, 2 runs (12 atoms): 9 s (3×3×3 k-mesh) and 22 s (5×5×5 k-mesh) on 4 vCPUs (AMD EPYC).", "r²SCAN single point with band energies (12 atoms, 3×3×3 k-mesh, bands at 77 k-points): 11 s on 16 vCPUs (AMD EPYC).", "r²SCAN single point with band energies (12 atoms, 3×3×3 k-mesh, bands at 18 k-points): 12 s on 4 vCPUs (AMD EPYC).", "r²SCAN+SOC single point with band energies (12 atoms, 3×3×3 k-mesh, with a search for the band edges over many further k-points): 14 s on 16 vCPUs (AMD EPYC).", "Together these used 9.5 vCPU-minutes."]}}